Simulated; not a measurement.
{"formula": "Sn2SeS3", "space_group": "P-1", "property": "refractive index and optical absorption", "method": {"name": "r²SCAN+rVV10 by independent particles, moved to HSE06's gap, without excitons, local fields, phonons or spin–orbit coupling", "program": "dft", "known_error": "In our tests on 54 crystals with direct gaps over 1.2 eV, it missed the refractive index measured below the gap by 3% on average, while Abbe numbers were about a quarter too high, and absorption near the edge was often only half the measured."}, "notes": ["Local fields would lower the index and the absorption most for light polarised perpendicular to its layers. In our tests on four layered semiconductors, that index less the one within the layers was 0.2 to 0.6 too high, so a large birefringence may be half the real one, and a small one many times too small or of the wrong sign.", "The onsets share the error of HSE06's gap. In our tests on 150 semiconductors to which it gave 1 to 4 eV, HSE06 missed the measured gap by 0.3 eV on average, and was up to about 1 eV too narrow in ionic ones."], "caution": "Some of these results are doubtful; see the notes after them.", "values": {"refractive_index_at_long_wavelengths": 2.68, "electronic_permittivity": 7.17, "refractive_index_at_589_nm": 2.91, "refractive_index_at_589_nm_by_polarisation": {"nearly perpendicular to the bc plane": 2.79, "at 23° from b": 2.96, "at 8° from c": 2.97}, "birefringence_at_long_wavelengths": 0.157, "birefringence_at_589_nm": 0.186, "abbe_number": null, "onset_of_direct_absorption_at_1_per_μm_eV": 2.21, "onset_above_band_gap_eV": 0.61, "onset_of_direct_absorption_at_10_per_μm_eV": 3.31, "direct_absorption_at_589_nm_per_μm": 0.74, "efficiency_of_an_ideal_solar_cell_0.5_μm_thick_by_direct_absorption_percent": 14.8}, "structure": {"cell": {"a": 6.5, "b": 7.401, "c": 7.402, "alpha": 60.02, "beta": 89.59, "gamma": 73.06}, "sites": [["Sn", "2i", 0.0007, 0.2488, 0.0018], ["Sn", "2i", -0.001, 0.2479, 0.5], ["Se", "2i", 0.2623, 0.4941, 0.3756], ["S", "2i", 0.2363, 0.0038, 0.8712], ["S", "2i", 0.2366, 0.5037, 0.872], ["S", "2i", 0.2374, 0.0038, 0.3722]], "relaxed_in": "r²SCAN+rVV10", "starting_structure": "a calculated one from the Open Quantum Materials Database"}, "ground_state": {"method": "r²SCAN+rVV10", "program": "dft", "energy_above_hull_meV_per_atom": 8, "magnetic_order": "none"}, "notes_on_the_results": {"notes": ["Every transition is moved up by 0.49 eV, which makes the least direct gap 1.70 eV, as in HSE06. The band gap in HSE06 is 1.61 eV, and without phonons nothing is absorbed between the two.", "The transition across r²SCAN+rVV10's least direct gap, at Γ, is forbidden or nearly so: its Kane energy 2|p|²/m is under 0.01 eV. The first transition at that point whose mean Kane energy is 1 eV or more lies 0.94 eV higher.", "Direct absorption that is under 1 per μm, but can still matter in a thick piece, begins at the least direct gap of 1.70 eV.", "Some polarisation reaches 1 per μm at 2.16 eV, and at 2.28 eV all of them do, a spread of 0.12 eV. The first polarisation lies at 25° from a and the last at 40° from b, 88° apart.", "Up to 9 eV, the mean ε₂, smoothed by 0.1 eV, has peaks of 13 at 4.9 eV and 13 at 6.2 eV.", "Light of 589 nm lies above the direct gap, so the index there is the real part of a complex one, which we haven't tested and which can change fast with the wavelength. The mean index rises by 0.1638 from 656 to 486 nm, for an Abbe number of 11.7, which doesn't count, since the crystal absorbs at or near those wavelengths.", "Sunlight (AM1.5G) offers 25.2 mA/cm² above the band gap of 1.61 eV, of which a film 500 nm thick on a mirror, with no reflection at its front, absorbs 12.4 by direct transitions. With only the radiative loss of a perfect absorber with that gap, a film's efficiency would be 14.8%.", "The remaining notes are on the crystal's structure and ground state.", "At its size, the gap in r²SCAN+rVV10 is typically 20 to 40% too narrow, by our tests, and can be under half the real one."]}, "run_times": {"this_property": ["HSE06 single point with band energies (12 atoms, 4×4×4 k-mesh, bands at 3 k-points): 27 s on 32 vCPUs (AMD EPYC).", "r²SCAN+rVV10 single point with independent-particle optics (12 atoms, 64 k-points, 116 bands, k·p interpolation between the k-points): 25 s on 16 vCPUs (AMD EPYC).", "r²SCAN+rVV10 single point with independent-particle optics (12 atoms, 64 k-points, 1 k-point for the optics, 19 empty bands): 16 s on 16 vCPUs (AMD EPYC).", "Together these used 25 vCPU-minutes."]}}